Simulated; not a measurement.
{"formula": "Ca2MgSb2", "space_group": "Cmc2_1", "property": "infrared spectrum", "method": {"name": "r²SCAN+rVV10, from the harmonic vibrations at Γ and the Born charges, with the response to a field in r²SCAN", "program": "dft", "known_error": "In our tests of r²SCAN on 200 measured infrared and Raman lines of 41 crystals, half of the frequencies were within 1.6% and nine in ten within 7%, soft ones worst, but no intensity was compared with a measurement."}, "notes": ["By symmetry, the optical modes are 5A2, seen in Raman spectra alone; and 9A1 + 4B1 + 9B2, seen in both Raman and infrared spectra.", "Only a few kinds of bond are examined in naming a mode's motion, so it may also stretch others.", "The lines are at their harmonic, transverse frequencies. Stability away from Γ wasn't calculated. Intensities are areas, averaged over directions and for a mole of the formula as it's written. A relative one has the largest as 100, and is null where symmetry forbids the line. Brackets give the direction of the field that is absorbed. Only the main shares of the kinetic energy are given.", "The values leave out spin–orbit coupling.", "The remaining notes are on the crystal's structure and ground state.", "Without spin–orbit coupling, a narrow gap in r²SCAN+rVV10 of a compound of Sb, Te, Hg or Tl can be too wide as well as too narrow.", "With spin–orbit coupling a gap in r²SCAN+rVV10 is usually too narrow, so it needn't be nearer the real one than the gap without."], "caution": "Some of these results are doubtful; see the notes after them.", "values": {"infrared_active_lines": 22, "strongest_line_cm-1": 158, "its_intensity_km_per_mol": 421, "total_intensity_km_per_mol": 1570, "highest_polar_longitudinal_frequency_cm-1": 290, "lines": [{"frequency_cm-1": 68, "symmetry": "A1 (∥ c)", "relative_intensity": 2, "raman_active": true, "kinetic_energy": "Sb 82%"}, {"frequency_cm-1": 69, "symmetry": "B2 (∥ b)", "relative_intensity": 0, "raman_active": true, "kinetic_energy": "Sb 92%"}, {"frequency_cm-1": 80, "symmetry": "A1 (∥ c)", "relative_intensity": 13, "raman_active": true, "kinetic_energy": "Sb 78%, Ca 19%"}, {"frequency_cm-1": 81, "symmetry": "A2", "relative_intensity": null, "raman_active": true, "kinetic_energy": "Sb 78%, Ca 15%"}, {"frequency_cm-1": 90, "symmetry": "A1 (∥ c)", "relative_intensity": 14, "raman_active": true, "kinetic_energy": "Ca 72%, Sb 27%"}, {"frequency_cm-1": 97, "symmetry": "B1 (∥ a)", "relative_intensity": 1, "raman_active": true, "kinetic_energy": "Sb 84%"}, {"frequency_cm-1": 100, "symmetry": "B2 (∥ b)", "relative_intensity": 0, "raman_active": true, "kinetic_energy": "Ca 59%, Sb 40%"}, {"frequency_cm-1": 101, "symmetry": "A2", "relative_intensity": null, "raman_active": true, "kinetic_energy": "Sb 95%"}, {"frequency_cm-1": 110, "symmetry": "B2 (∥ b)", "relative_intensity": 0, "raman_active": true, "kinetic_energy": "Sb 64%, Ca 29%"}, {"frequency_cm-1": 116, "symmetry": "A1 (∥ c)", "relative_intensity": 2, "raman_active": true, "kinetic_energy": "Sb 87%"}, {"frequency_cm-1": 125, "symmetry": "B2 (∥ b)", "relative_intensity": 2, "raman_active": true, "kinetic_energy": "Sb 85%"}, {"frequency_cm-1": 145, "symmetry": "B1 (∥ a)", "relative_intensity": 11, "raman_active": true, "kinetic_energy": "Ca 85%"}, {"frequency_cm-1": 147, "symmetry": "A2", "relative_intensity": null, "raman_active": true, "kinetic_energy": "Ca 82%, Sb 15%"}, {"frequency_cm-1": 149, "symmetry": "A1 (∥ c)", "relative_intensity": 24, "raman_active": true, "kinetic_energy": "Ca 77%"}, {"frequency_cm-1": 158, "symmetry": "B2 (∥ b)", "relative_intensity": 100, "raman_active": true, "kinetic_energy": "Ca 67%, Sb 28%"}, {"frequency_cm-1": 163, "symmetry": "A2", "relative_intensity": null, "raman_active": true, "kinetic_energy": "Ca 99%"}, {"frequency_cm-1": 167, "symmetry": "A1 (∥ c)", "relative_intensity": 18, "raman_active": true, "kinetic_energy": "Ca 79%"}, {"frequency_cm-1": 175, "symmetry": "A1 (∥ c)", "relative_intensity": 6, "raman_active": true, "kinetic_energy": "Ca 88%"}, {"frequency_cm-1": 175, "symmetry": "B2 (∥ b)", "relative_intensity": 0, "raman_active": true, "kinetic_energy": "Mg 56%, Ca 33%", "motion": "stretches Mg–Sb"}, {"frequency_cm-1": 180, "symmetry": "B1 (∥ a)", "relative_intensity": 97, "raman_active": true, "kinetic_energy": "Ca 75%, Sb 24%"}, {"frequency_cm-1": 188, "symmetry": "A1 (∥ c)", "relative_intensity": 24, "raman_active": true, "kinetic_energy": "Mg 73%, Sb 18%", "motion": "stretches Mg–Sb"}, {"frequency_cm-1": 195, "symmetry": "B2 (∥ b)", "relative_intensity": 5, "raman_active": true, "kinetic_energy": "Ca 97%"}, {"frequency_cm-1": 246, "symmetry": "B2 (∥ b)", "relative_intensity": 3, "raman_active": true, "kinetic_energy": "Ca 60%, Mg 38%"}, {"frequency_cm-1": 259, "symmetry": "B2 (∥ b)", "relative_intensity": 11, "raman_active": true, "kinetic_energy": "Mg 80%", "motion": "stretches Mg–Sb"}, {"frequency_cm-1": 267, "symmetry": "A1 (∥ c)", "relative_intensity": 5, "raman_active": true, "kinetic_energy": "Mg 84%", "motion": "stretches Mg–Sb"}, {"frequency_cm-1": 276, "symmetry": "A2", "relative_intensity": null, "raman_active": true, "kinetic_energy": "Mg 88%", "motion": "stretches Mg–Sb"}, {"frequency_cm-1": 277, "symmetry": "B1 (∥ a)", "relative_intensity": 33, "raman_active": true, "kinetic_energy": "Mg 86%", "motion": "stretches Mg–Sb"}]}, "structure": {"cell": {"a": 4.631, "b": 17.309, "c": 7.39}, "sites": [["Ca", "4a", 0, 0.0254, 0], ["Ca", "4a", 0, 0.1987, 0.3209], ["Mg", "4a", 0, 0.4013, 0.1663], ["Sb", "4a", 0, 0.177, 0.767], ["Sb", "4a", 0, 0.4349, 0.7834]], "relaxed_in": "r²SCAN+rVV10", "starting_structure": "a calculated one from the Open Quantum Materials Database"}, "ground_state": {"method": "r²SCAN+rVV10", "program": "dft", "energy_above_hull_meV_per_atom": 0, "magnetic_order": "none"}, "notes_on_the_results": {"notes": ["The second strongest line, at 180 cm⁻¹, is 97% as strong as the strongest, so a small error could make them change places.", "The Born charges, as means over directions and each element's atoms, are 2.27 for Ca, 1.65 for Mg and −3.09 for Sb. A line's dipole needn't follow from the mean Born charges, since their principal values run from 1.58 to 3.01 for Ca."]}, "run_times": {"this_property": ["r²SCAN+rVV10 finite-difference Γ-point phonons with their ground state (10 atoms, 120 k-points): 2.1 min on 16 vCPUs (AMD EPYC).", "r²SCAN DFPT permittivity and Born charges with their ground state (10 atoms, 120 k-points, 630-point k-mesh for the density and further k-points of its own for the field's response): 2.0 min on 16 vCPUs (AMD EPYC).", "Together these used 66 vCPU-minutes."]}}